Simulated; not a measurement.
{"formula": "BaCu4Zn9", "space_group": "I4/mcm", "property": "orbital make-up of the electronic states", "method": {"name": "r²SCAN, with Löwdin's projections of the states", "program": "our DFT code", "known_error": "In our tests on 61 crystals, our DFT code and VASP agreed within 0.05 eV on a centre and 1 point on a share nine times in ten, but another choice of orbitals often changes a share by 10 to 60% of itself, and typically moves a centre by 0.1 eV, or by 0.3 for an early metal's d and 0.7 for a metal's p."}, "notes": ["Our DFT code projects the states on free atoms' orbitals, made orthogonal by Löwdin's method, and our own script averages over energy, so counts and shares are approximate.", "A shell's centre is the mean energy of the middle 80% of its filled states, over all its element's atoms, and its marks are the means around their 10% and 90% points. Its count includes its share of the bonds, so a formally empty shell has one too.", "In our tests against measurement (in arXiv:1505.05245 and arXiv:2007.11150), r²SCAN put the d states of Zn and Cd 1.6 to 3.2 eV too high.", "Energies are from the Fermi level, and states are counted down to −12 eV, or −17 for Ba 5p and Zn 3d. A shell may have gaps between its marks, so its centre is a mean and needn't be a level. Weight in a distant band can pull a mark far out, and the centre too.", "Densities of states are of both spins, and are converged to about 5%, except beside narrow peaks and in dips. Those at the Fermi level are averaged over about 0.1 eV, so beside a steep edge they take in its tail.", "The empty d shell of Ba is projected on for the shares, and not for the counts.", "The d shell of Ba is wide enough to take in part of the neighbours' states, so its weight at the Fermi level can be too high.", "These states are calculated without spin–orbit coupling, which would split Ba 5p."], "caution": "Some of these results are doubtful; see the notes after them.", "values": {"filled_shells": {"Ba 5p": {"electrons_per_atom": 6.0, "centre_eV": -13.31, "lower_mark_eV": -13.4, "upper_mark_eV": -12.7}, "Cu 3d": {"electrons_per_atom": 9.8, "centre_eV": -3.14, "lower_mark_eV": -4.0, "upper_mark_eV": -2.4}, "Zn 3d": {"electrons_per_atom": 10.0, "centre_eV": -7.49, "lower_mark_eV": -8.1, "upper_mark_eV": -7.0}}, "states_at_the_fermi_level_per_eV_per_atom": 0.42, "mean_states_per_eV_per_atom_in_ranges_from_the_fermi_level": {"−1.5 to 0 eV": 0.37, "−0.3 to 0 eV": 0.39, "0 to 0.3 eV": 0.37, "0 to 1.5 eV": 0.22}, "shares_at_the_fermi_level_percent": {"Ba 5d": 15, "Cu 3d": 6, "Zn 3d": 1, "the rest": 77}, "states_at_the_fermi_level_per_eV_per_atom_of_its_element": {"Ba 5d": 0.9, "Cu 3d": 0.091, "Zn 3d": 0.008}}, "structure": {"cell": {"a": 8.524, "c": 11.912}, "sites": [["Ba", "4a", 0, 0, 0.25], ["Cu", "16l", 0.1761, 0.6761, 0.1105], ["Zn", "4d", 0, 0.5, 0], ["Zn", "16k", 0.0661, 0.2029, 0], ["Zn", "16l", 0.1231, 0.6231, 0.3156]], "relaxed_in": "r²SCAN", "starting_structure": "a calculated one from the Alexandria database"}, "ground_state": {"method": "r²SCAN", "program": "our DFT code", "energy_above_hull_meV_per_atom": 0, "magnetic_order": "none"}, "notes_on_the_results": {"notes": ["Within 1.5 eV of the Fermi level the density of states, per eV and atom and averaged over about 0.1 eV, is highest (0.42) at the Fermi level. Within 1.5 eV of the Fermi level it is lowest (0.088) at +1.05 eV.", "The rest of the states lies in shells that aren't named, such as most elements' outer s, or in no orbital, as between the atoms. At the Fermi level it is so large that the named shells are a poor description. Most metals' empty p shells aren't projected on, so their neighbours' counts and shares take in part of that weight."]}, "run_times": {"this_property": ["Our DFT code, r²SCAN single point with density of states, 2 runs (28 atoms, 6×6×6 k-mesh, 11×11×11 k-mesh for the density of states): 2.8 to 3.7 min each on 16 vCPUs (Intel Xeon).", "Of these, the runs added for the analysis of the shells (methods run: r²SCAN) used 44 vCPU-minutes.", "Of these, the runs added for the analysis of the Fermi level (methods run: r²SCAN) used 59 vCPU-minutes.", "A calculation may also rest on runs that weren't added for it."]}}